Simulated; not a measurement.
{"formula": "SiC", "space_group": "F-43m", "property": "point defect", "of": {"defect": "Li on Si's site"}, "method": {"name": "DD-RSH-CAM supercell at one k-point, with the atoms relaxed from where r²SCAN left them after a search in PBEsol, and corrected for its size, with r²SCAN's changes of energy in a larger supercell of 144 atoms", "program": "VASP 6.6.1, with our DFT code for the band gap and the permittivities, and pydefect 0.10.1 for the correction", "known_error": "This sort of defect wasn't checked systematically, but donors' levels deeper than 0.1 eV were 0.4 eV from measured ones on average, and anion vacancies' 0.2 eV; those tests had no larger supercell and no relaxation in the hybrid. This method failed a later check on impurities of many sorts, though it would have passed without the cases in Ge. It missed 6 of 24 measured levels, and we allowed at most a fifth. With each missed one put at a band edge, it was off by 19% of the gap on average, and a guess of mid-gap by 28%. That leaves out 82 more, which it hadn't settled or hadn't been run for. Of the 17 in hosts other than Ge it missed 3, and was off by 14%, against that guess's 25%."}, "notes": ["VASP then relaxed the perfect cell and five of the defect's structures in DD-RSH-CAM, on the same lattice. The perfect cell's atoms hardly moved. The valence-band top is the perfect cell's highest level, moved by r²SCAN's step from its k-point to the true top, and the gap of 2.5 eV is DD-RSH-CAM's by our DFT code. DD-RSH-CAM's share of exact exchange falls from 100% at short range to 15% at long range, which is the inverse of the crystal's electronic permittivity, and is half way between at 0.3 Å.", "Each charge's spin was chosen at a k-point that splits degenerate levels, and in PBEsol unless another came close there, so a higher one may be the true one. Only the nearest neighbours are listed, so longer bonds may be left out.", "The remaining notes are on the crystal's structure and ground state.", "The gap in r²SCAN is typically 20 to 30% too narrow, by our tests."], "caution": "Some of these results are doubtful; see the notes after them.", "structure": {"cell": {"a": 4.356}, "sites": [["Si", "4a", 0, 0, 0], ["C", "4c", 0.25, 0.25, 0.25]], "relaxed_in": "r²SCAN", "starting_structure": "a measured one from the Crystallography Open Database"}, "values": {"host_band_gap_eV": 2.45, "stable_charges": [1, 0, -1, -2, -3], "transition_levels": [{"charges": "+1/0", "above_valence_band_eV": 0.55, "below_conduction_band_eV": 1.9}, {"charges": "0/-1", "above_valence_band_eV": 1.48, "below_conduction_band_eV": 0.98}, {"charges": "-1/-2", "above_valence_band_eV": 1.94, "below_conduction_band_eV": 0.51}, {"charges": "-2/-3", "above_valence_band_eV": 2.42, "below_conduction_band_eV": 0.03}], "capture_of_a_carrier": {"charge_before": -1, "captures": "hole", "zero_phonon_line_eV": 1.48, "relaxation_energy_eV": 0.37, "mean_phonon_energy_meV": 74, "huang_rhys_factor": 4.9, "classical_barrier_to_nonradiative_capture_eV": 0.84, "emission_peak_if_radiative_eV": 1.11, "emission_width_at_300_K_eV": 0.41}}, "ground_state": {"method": "r²SCAN", "program": "our DFT code", "energy_above_hull_meV_per_atom": 0, "magnetic_order": "none"}, "notes_on_the_results": {"notes": ["Charges from +1 to −3 were calculated, in a supercell of 72 atoms whose images lie 9.7 Å apart. There, at one mean-value k-point, away from Γ, VASP relaxed 16 defect structures with PBEsol, and then, with r²SCAN, the best at each charge that the defect held. A relaxation stops, often at its first step in the second functional, once it is predicted to gain under 4 meV more in the first or 8 meV in the second, and that gain is counted. One that runs out of steps may have up to 50 meV left. The size correction (after Kumagai and Oba) uses a static permittivity of 9.8.", "With r²SCAN, VASP also relaxed the states that are stable or nearly so in a larger supercell, of 144 atoms whose images lie 12.7 Å apart, and corrected them likewise. That changed their energies by −0.02 eV at 0, −0.01 eV at −1, −0.03 eV at −2 and −0.12 eV at −3. DD-RSH-CAM wasn't run in that cell, and its energies at those charges are given the same changes.", "As the Fermi level rises through the gap, the defect's charge goes from +1 to 0, then −1, then −2, then −3. (+1/0) lies 0.55 eV above the valence-band top and 1.90 eV below the conduction-band bottom. (0/−1) lies 1.48 eV above the valence-band top and 0.98 eV below the conduction-band bottom. (−1/−2) lies 1.94 eV above the valence-band top and 0.51 eV below the conduction-band bottom. (−2/−3) lies 2.42 eV above the valence-band top and 0.03 eV below the conduction-band bottom.", "Counting from the valence-band top, the study from r²SCAN's energies, in HSE06's gap of 2.2 eV, has (0/−1) at 1.42 eV; (−1/−2) at 1.89 eV. That puts (0/−1) 0.81 eV and (−1/−2) 0.34 eV below HSE06's conduction-band bottom.", "At a charge of −3, it has 4 C at 2.04 Å, where Si had 4 C at 1.89 Å. At a charge of −2, with one unpaired electron and 57% of the atoms' spin on one C, it has 4 C at 2.00 to 2.22 Å, where Si had 4 C at 1.89 Å. At a charge of −1, with two unpaired electrons and 56% of the atoms' spin on two C, it has 4 C at 1.99 to 2.16 Å, where Si had 4 C at 1.89 Å. At a charge of 0, with three unpaired electrons and 65% of the atoms' spin on four C, it has 4 C at 2.09 Å, where Si had 4 C at 1.89 Å. At a charge of +1, with two unpaired electrons and 65% of the atoms' spin on four C, it has 4 C at 2.09 to 2.19 Å, where Si had 4 C at 1.89 Å.", "The defect's own relaxation in DD-RSH-CAM gained 0.01 eV at +1, 0.01 eV at 0, 0.01 eV at −1, 0.01 eV at −2 and 0.00 eV at −3.", "At a charge of −1 the defect can capture a hole from the valence-band top, which frees 1.48 eV. The atoms then move, by 0.8 amu^½ Å in mass-weighted distance, and give 0.37 eV to phonons, so the emission peaks at 1.11 eV. Of that relaxation, 0.11 eV is the correction for the cell's size, mostly for the ions' polarisation beyond it. The motion and its forces are only those within the cell. By the forces that set off that motion, the phonons' mean energy is 74 meV, and so the Huang–Rhys factor is 4.9. That makes the band 0.39 eV wide at half its height in the cold, and 0.41 eV at 300 K. The two states' parabolas cross 0.84 eV up, which is the classical barrier to capture without light. Any error in DD-RSH-CAM's gap passes into these energies. Stiff modes rule the phonons' mean energy, so the Huang–Rhys factor is a lower bound. This hybrid's light wasn't checked against measurement.", "That near the conduction-band bottom, and at so high a charge, (−2/−3) may not lie in the gap at all, given the error of the correction for the cell's size.", "The functionals r²SCAN, HSE06 and DD-RSH-CAM agree that this defect can turn negative (an acceptor level), but not on whether it can also turn positive (a donor level): in r²SCAN it is stable at a charge of 0, −1 and −2; in HSE06 and DD-RSH-CAM at +1, 0, −1, −2 and −3. A level counts here however deep it is, and needn't dope the crystal. In r²SCAN a state at a disputed charge isn't counted, so that difference may not be real. Further charges may be stable in r²SCAN. Of the levels that can be compared, (0/−1) differs most: r²SCAN, HSE06 and DD-RSH-CAM put it 64%, 57% and 60% of the way up their gaps, and differ by 7% of the gap. These results aren't independent: each hybrid starts from r²SCAN's structures and spins and tries no other charge, and r²SCAN takes HSE06's band edges.", "Across a series of dopants on Si's site in this crystal, r²SCAN, HSE06 and DD-RSH-CAM mostly agree on the trend of the levels that all three give as values. Among 16 dopants, 63 pairs of those levels have the same charges and lie at least 5% of the gap apart in some functional, and all three put 58 of these pairs in the same order. That leaves out any level that one of them doesn't settle, on which they may agree less. On whether a dopant can turn positive, negative, both or neither anywhere in the gap, they agree for 14 of the 20 whose stable charges all three give."]}, "run_times": {"this_property": ["Our DFT code, r²SCAN DFPT permittivity and Born charges with their ground state (2 atoms, 432 k-points, further k-points of its own for the field's response): 5 s on 4 vCPUs (Intel Xeon Platinum 8488C).", "Our DFT code, RPA@r²SCAN dielectric matrix at one q-point with its ground state (2 atoms, 16 k-points, 186 empty bands, 150 eV screening cutoff): 2 s on 4 vCPUs (Intel Xeon).", "Our DFT code, DD-RSH-CAM single point (2 atoms, 432 k-points): 3 s on 16 vCPUs (AMD EPYC).", "Our DFT code, DD-RSH-CAM's screened stand-in single point with band energies (2 atoms, 432 k-points, bands at 1 k-point): 5 s on 16 vCPUs (AMD EPYC).", "Our DFT code, r²SCAN single point (2 atoms, 432 k-points): 3 s on 4 vCPUs (AMD EPYC).", "Our DFT code, HSE06 single point with band energies (2 atoms, 432 k-points, bands at 1 k-point): 4 s on 16 vCPUs (AMD EPYC).", "Our DFT code, r²SCAN single point with band energies (2 atoms, 10×10×10 k-mesh, bands at 4 k-points): 3 s on 4 vCPUs (AMD EPYC).", "Our DFT code, r²SCAN DFPT Γ-point phonons, permittivity and Born charges with their ground state (2 atoms, 432 k-points, further k-points of its own for the field's response): 5 s on 4 vCPUs (AMD EPYC).", "pydefect, finite-size charge corrections, 25 runs: 2 s each on 4 vCPUs, summing to 50 s.", "Its runs, timed or not, include those on the perfect crystal, and the semilocal search for the defect's structures."]}}